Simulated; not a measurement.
{"formula": "SrCaZn2F8", "space_group": "I-4", "property": "electric field gradients and quadrupole couplings", "method": {"name": "r²SCAN", "program": "dft", "known_error": "In our tests on 74 crystals, 83 quadrupole couplings of various elements lay typically 10% from the measured ones, and within 25% four times in five, though small ones can be far off."}, "notes": ["The gradients are for atoms at rest. Vzz is the tensor's principal value of largest size. A coupling is the size of eQVzz/h, for the isotope's tabulated quadrupole moment Q (Stone, IAEA, INDC(NDS)-0833, 2021). A site's number counts its element's sites in the structure's order.", "The remaining notes are on the crystal's structure and ground state.", "The gap of a halide in r²SCAN is typically 25 to 35% too narrow, by our tests."], "values": {"sites": {"Sr": {"Vzz_1e21_V_per_m2": -2.06, "asymmetry": 0.0, "isotope": "87Sr", "quadrupole_coupling_size_MHz": 15.2, "highest_NQR_line_MHz": 2.53}, "Ca": {"Vzz_1e21_V_per_m2": -0.44, "asymmetry": 0.0, "isotope": "43Ca", "quadrupole_coupling_size_MHz": 0.435, "highest_NQR_line_MHz": 0.093}, "Zn1": {"Vzz_1e21_V_per_m2": 1.95, "asymmetry": 0.0, "Vzz_axis": "along c", "isotope": "67Zn", "quadrupole_coupling_size_MHz": 5.74, "highest_NQR_line_MHz": 1.72}, "Zn2": {"Vzz_1e21_V_per_m2": 4.18, "asymmetry": 0.0, "Vzz_axis": "along c", "isotope": "67Zn", "quadrupole_coupling_size_MHz": 12.3, "highest_NQR_line_MHz": 3.7}, "F1": {"Vzz_1e21_V_per_m2": 7.08, "asymmetry": 0.13}, "F2": {"Vzz_1e21_V_per_m2": 6.88, "asymmetry": 0.26}}}, "structure": {"cell": {"a": 5.352, "c": 11.311}, "sites": [["Sr", "2a", 0, 0, 0], ["Ca", "2c", 0, 0.5, 0.25], ["Zn", "2b", 0, 0, 0.5], ["Zn", "2d", 0, 0.5, 0.75], ["F", "8g", 0.1619, 0.258, 0.4096], ["F", "8g", 0.1804, 0.756, 0.8332]], "relaxed_in": "r²SCAN", "starting_structure": "a calculated one from the Alexandria database"}, "ground_state": {"method": "r²SCAN", "program": "dft", "energy_above_hull_meV_per_atom": 20, "magnetic_order": "none"}, "run_times": {"this_property": ["r²SCAN single point with electric field gradients (12 atoms, 245 k-points): 12 s on 4 vCPUs (AMD EPYC)."]}}